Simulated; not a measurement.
{"series": "Ions by the loss of Et from TaEtClₙ, in the gas", "what_changes": "the number of Cl ligands, n", "about": "These values are gathered from the members' own records, and the series may have further members that aren't given here. A pair of members is compared in the methods that have both. The methods disagree on it if two put it in opposite orders, each by more than any stated margin, and it's otherwise too close to tell if one is within that margin. Signs are counted likewise. A percentage is null where the mean size is within the margin. Agreement between methods doesn't show that they're right.", "quantities": [{"quantity": "the threshold at 0 K of dissociative attachment, with the electron on what is lost, in eV", "methods_and_checks": ["A threshold is the least energy that an electron has to bring for the parts at rest, with no barrier or resonance calculated, and a negative one means that the step gives out energy. Single points in PySCF, in a triple-zeta basis with diffuse functions (quadruple zeta for CCSD(T)), on ωB97X-D3(BJ) structures, with a shared spin–orbit shift and, unless the value is vertical, zero-point energy. A member may never have been made. Each ion has the lowest form that any start reached. Other isomers weren't searched for, and may lie lower. Thresholds of attachment aren't checked against measurements."], "members": [{"member": "e⁻ + TaEt → Ta + C2H5⁻", "note": "One determinant may give only part of the spin–orbit lowering of the free Ta, so thresholds that produce it may be too high.", "ωB97M-V": 2.5, "PBE0-D3(BJ)": 2.72, "r²SCAN-D4": 2.75, "B2GP-PLYP-D3(BJ)": 2.66, "CCSD(T)": 2.51}, {"member": "e⁻ + TaEtCl → TaCl + C2H5⁻", "note": "TaEtCl has 2 further Ta–H contacts at a bonding distance (2.09 Å). The methods disagree on the spin of TaEtCl: the quartet is lower in PBE0-D3(BJ), by up to 0.05 eV. The relaxed TaEtCl is taken as the doublet in every method. The methods disagree on the spin of TaCl: the quintet is lower in PBE0-D3(BJ) and r²SCAN-D4, by up to 0.22 eV. The relaxed TaCl is taken as the triplet in every method. Its own record has more doubts.", "ωB97M-V": 3.41, "PBE0-D3(BJ)": 3.64, "r²SCAN-D4": 3.78, "B2GP-PLYP-D3(BJ)": 3.61, "CCSD(T)": 3.36}, {"member": "e⁻ + TaEtCl2 → TaCl2 + C2H5⁻", "note": "The methods disagree on the spin of TaCl2: the doublet is lower in ωB97M-V, by up to 0.03 eV. The relaxed TaCl2 is taken as the quartet in every method. The singlet of TaEtCl2 lies too close to its triplet to be sure of its spin.", "ωB97M-V": 3.16, "PBE0-D3(BJ)": 3.21, "r²SCAN-D4": 3.18, "B2GP-PLYP-D3(BJ)": 3.22, "CCSD(T)": 3.04}, {"member": "e⁻ + TaEtCl3 → TaCl3 + C2H5⁻", "note": "The methods disagree on the spin of TaCl3: the triplet is lower in PBE0-D3(BJ), by up to 0.03 eV. The relaxed TaCl3 is taken as the singlet in every method. In ωB97M-V, TaCl3 is a mixture of spins (⟨S²⟩ is 0.43, against 0.00 for a pure singlet), and no energy is corrected for that.", "ωB97M-V": 2.89, "PBE0-D3(BJ)": 3.11, "r²SCAN-D4": 3.01, "B2GP-PLYP-D3(BJ)": 3.09, "CCSD(T)": 2.88}, {"member": "e⁻ + TaEtCl4 → TaCl4 + C2H5⁻", "ωB97M-V": 2.4, "PBE0-D3(BJ)": 2.56, "r²SCAN-D4": 2.55, "B2GP-PLYP-D3(BJ)": 2.66, "CCSD(T)": 2.48}], "agreement": {"margin": 0.05, "all methods": {"on_each_member's_sign": {"agree": 5, "disagree": 0}, "on_each_pair's_order": {"agree": 9, "disagree": 0, "too_close_to_tell": 1}}, "PBE0-D3(BJ) against ωB97M-V": {"on_each_member's_sign": {"agree": 5, "disagree": 0}, "on_each_pair's_order": {"agree": 10, "disagree": 0}, "mean_difference": 0.176, "mean_absolute_difference_as_percent_of_the_mean_size": 6.1, "mean_absolute_difference_in_changes_between_members_as_percent_of_their_mean_size": 15.7}, "r²SCAN-D4 against ωB97M-V": {"on_each_member's_sign": {"agree": 5, "disagree": 0}, "on_each_pair's_order": {"agree": 10, "disagree": 0}, "mean_difference": 0.182, "mean_absolute_difference_as_percent_of_the_mean_size": 6.3, "mean_absolute_difference_in_changes_between_members_as_percent_of_their_mean_size": 31.0}, "B2GP-PLYP-D3(BJ) against ωB97M-V": {"on_each_member's_sign": {"agree": 5, "disagree": 0}, "on_each_pair's_order": {"agree": 9, "disagree": 0, "too_close_to_tell": 1}, "mean_difference": 0.176, "mean_absolute_difference_as_percent_of_the_mean_size": 6.1, "mean_absolute_difference_in_changes_between_members_as_percent_of_their_mean_size": 16.4}, "CCSD(T) against ωB97M-V": {"on_each_member's_sign": {"agree": 5, "disagree": 0}, "on_each_pair's_order": {"agree": 9, "disagree": 0, "too_close_to_tell": 1}, "mean_difference": -0.018, "mean_absolute_difference_as_percent_of_the_mean_size": 1.9, "mean_absolute_difference_in_changes_between_members_as_percent_of_their_mean_size": 17.2}}}, {"quantity": "the threshold at 0 K of dissociative ionisation, in eV", "methods_and_checks": ["A threshold is the least energy that an electron has to bring for the parts at rest, with no barrier or resonance calculated, and a negative one means that the step gives out energy. Single points in PySCF, in a triple-zeta basis with diffuse functions (quadruple zeta for CCSD(T)), on ωB97X-D3(BJ) structures, with a shared spin–orbit shift and, unless the value is vertical, zero-point energy. A member may never have been made. Each ion has the lowest form that any start reached. Other isomers weren't searched for, and may lie lower. The check that follows covers only the members that are marked as within it. On 16 measured thresholds of dissociative ionisation (of halomethanes, three hydrides and three carbonyls), ωB97M-V is off by a mean of 0.25 eV (2.1%), which passes the limit of 3% that was set beforehand, as do its trends."], "members": [{"member": "e⁻ + TaEt → Ta⁺ + C2H5 + 2 e⁻", "note": "One determinant may give only part of the spin–orbit lowering of the free Ta⁺, so thresholds that produce it may be too high.", "ωB97M-V": 9.97, "PBE0-D3(BJ)": 9.73, "r²SCAN-D4": 9.56, "B2GP-PLYP-D3(BJ)": 9.94, "CCSD(T)": 9.92}, {"member": "e⁻ + TaEtCl → TaCl⁺ + C2H5 + 2 e⁻", "note": "TaEtCl has 2 further Ta–H contacts at a bonding distance (2.09 Å). The methods disagree on the spin of TaEtCl: the quartet is lower in PBE0-D3(BJ), by up to 0.05 eV. The relaxed TaEtCl is taken as the doublet in every method. In the reference determinant of CCSD(T), TaEtCl is a mixture of spins (⟨S²⟩ is 1.05, against 0.75 for a pure doublet), which makes CCSD(T) less sure.", "ωB97M-V": 10.78, "PBE0-D3(BJ)": 10.52, "r²SCAN-D4": 10.5, "B2GP-PLYP-D3(BJ)": 10.69, "CCSD(T)": 10.69}, {"member": "e⁻ + TaEtCl2 → TaCl2⁺ + C2H5 + 2 e⁻", "note": "The singlet of TaEtCl2 lies too close to its triplet to be sure of its spin.", "ωB97M-V": 10.64, "PBE0-D3(BJ)": 10.57, "r²SCAN-D4": 10.44, "B2GP-PLYP-D3(BJ)": 10.59, "CCSD(T)": 10.64}, {"member": "e⁻ + TaEtCl3 → TaCl3⁺ + C2H5 + 2 e⁻", "ωB97M-V": 10.34, "PBE0-D3(BJ)": 10.24, "r²SCAN-D4": 10.06, "B2GP-PLYP-D3(BJ)": 10.25, "CCSD(T)": 10.25}, {"member": "e⁻ + TaEtCl4 → TaCl4⁺ + C2H5 + 2 e⁻", "ωB97M-V": 9.41, "PBE0-D3(BJ)": 9.31, "r²SCAN-D4": 9.14, "B2GP-PLYP-D3(BJ)": 9.34, "CCSD(T)": 9.39}], "agreement": {"margin": 0.05, "all methods": {"on_each_member's_sign": {"agree": 5, "disagree": 0}, "on_each_pair's_order": {"agree": 9, "disagree": 0, "too_close_to_tell": 1}}, "PBE0-D3(BJ) against ωB97M-V": {"on_each_member's_sign": {"agree": 5, "disagree": 0}, "on_each_pair's_order": {"agree": 9, "disagree": 0, "too_close_to_tell": 1}, "mean_difference": -0.154, "mean_absolute_difference_as_percent_of_the_mean_size": 1.5, "mean_absolute_difference_in_changes_between_members_as_percent_of_their_mean_size": 15.2}, "r²SCAN-D4 against ωB97M-V": {"on_each_member's_sign": {"agree": 5, "disagree": 0}, "on_each_pair's_order": {"agree": 10, "disagree": 0}, "mean_difference": -0.288, "mean_absolute_difference_as_percent_of_the_mean_size": 2.8, "mean_absolute_difference_in_changes_between_members_as_percent_of_their_mean_size": 12.6}, "B2GP-PLYP-D3(BJ) against ωB97M-V": {"on_each_member's_sign": {"agree": 5, "disagree": 0}, "on_each_pair's_order": {"agree": 10, "disagree": 0}, "mean_difference": -0.066, "mean_absolute_difference_as_percent_of_the_mean_size": 0.6, "mean_absolute_difference_in_changes_between_members_as_percent_of_their_mean_size": 4.7}, "CCSD(T) against ωB97M-V": {"on_each_member's_sign": {"agree": 5, "disagree": 0}, "on_each_pair's_order": {"agree": 9, "disagree": 0, "too_close_to_tell": 1}, "mean_difference": -0.05, "mean_absolute_difference_as_percent_of_the_mean_size": 0.5, "mean_absolute_difference_in_changes_between_members_as_percent_of_their_mean_size": 7.3}}}, {"quantity": "the threshold at 0 K of dissociative attachment, with the electron on what remains, in eV", "methods_and_checks": ["A threshold is the least energy that an electron has to bring for the parts at rest, with no barrier or resonance calculated, and a negative one means that the step gives out energy. Single points in PySCF, in a triple-zeta basis with diffuse functions (quadruple zeta for CCSD(T)), on ωB97X-D3(BJ) structures, with a shared spin–orbit shift and, unless the value is vertical, zero-point energy. A member may never have been made. Each ion has the lowest form that any start reached. Other isomers weren't searched for, and may lie lower. Thresholds of attachment aren't checked against measurements."], "members": [{"member": "e⁻ + TaEt → Ta⁻ + C2H5", "note": "One determinant may give only part of the spin–orbit lowering of the free Ta⁻, so thresholds that produce it may be too high.", "ωB97M-V": 2.48, "PBE0-D3(BJ)": 2.19, "r²SCAN-D4": 2.09, "B2GP-PLYP-D3(BJ)": 2.53, "CCSD(T)": 2.3}, {"member": "e⁻ + TaEtCl → TaCl⁻ + C2H5", "note": "TaEtCl has 2 further Ta–H contacts at a bonding distance (2.09 Å). The methods disagree on the spin of TaEtCl: the quartet is lower in PBE0-D3(BJ), by up to 0.05 eV. The relaxed TaEtCl is taken as the doublet in every method. In the reference determinant of CCSD(T), TaEtCl is a mixture of spins (⟨S²⟩ is 1.05, against 0.75 for a pure doublet), which makes CCSD(T) less sure.", "ωB97M-V": 2.05, "PBE0-D3(BJ)": 2.02, "r²SCAN-D4": 2.07, "B2GP-PLYP-D3(BJ)": 2.11, "CCSD(T)": 1.99}, {"member": "e⁻ + TaEtCl2 → TaCl2⁻ + C2H5", "note": "The methods disagree on the spin of TaCl2⁻: the singlet is lower in r²SCAN-D4, by up to 0.10 eV. The relaxed TaCl2⁻ is taken as the triplet in every method. The singlet of TaEtCl2 lies too close to its triplet to be sure of its spin.", "ωB97M-V": 1.22, "PBE0-D3(BJ)": 1.47, "r²SCAN-D4": 1.54, "B2GP-PLYP-D3(BJ)": 1.32, "CCSD(T)": 1.2}, {"member": "e⁻ + TaEtCl3 → TaCl3⁻ + C2H5", "note": "The doublet of TaCl3⁻ lies too close to its quartet to be sure of its spin.", "ωB97M-V": 1.38, "PBE0-D3(BJ)": 1.31, "r²SCAN-D4": 1.29, "B2GP-PLYP-D3(BJ)": 1.51, "CCSD(T)": 1.35}, {"member": "e⁻ + TaEtCl4 → TaCl4⁻ + C2H5", "note": "The singlet of TaCl4⁻ lies too close to its triplet to be sure of its spin.", "ωB97M-V": 0.24, "PBE0-D3(BJ)": 0.38, "r²SCAN-D4": 0.41, "B2GP-PLYP-D3(BJ)": 0.58, "CCSD(T)": 0.43}], "agreement": {"margin": 0.05, "all methods": {"on_each_member's_sign": {"agree": 5, "disagree": 0}, "on_each_pair's_order": {"agree": 8, "disagree": 1, "too_close_to_tell": 1}}, "PBE0-D3(BJ) against ωB97M-V": {"on_each_member's_sign": {"agree": 5, "disagree": 0}, "on_each_pair's_order": {"agree": 9, "disagree": 1}, "mean_difference": 0.0, "mean_absolute_difference_as_percent_of_the_mean_size": 10.6, "mean_absolute_difference_in_changes_between_members_as_percent_of_their_mean_size": 24.3}, "r²SCAN-D4 against ωB97M-V": {"on_each_member's_sign": {"agree": 5, "disagree": 0}, "on_each_pair's_order": {"agree": 8, "disagree": 1, "too_close_to_tell": 1}, "mean_difference": 0.006, "mean_absolute_difference_as_percent_of_the_mean_size": 13.4, "mean_absolute_difference_in_changes_between_members_as_percent_of_their_mean_size": 31.6}, "B2GP-PLYP-D3(BJ) against ωB97M-V": {"on_each_member's_sign": {"agree": 5, "disagree": 0}, "on_each_pair's_order": {"agree": 10, "disagree": 0}, "mean_difference": 0.136, "mean_absolute_difference_as_percent_of_the_mean_size": 9.2, "mean_absolute_difference_in_changes_between_members_as_percent_of_their_mean_size": 12.2}, "CCSD(T) against ωB97M-V": {"on_each_member's_sign": {"agree": 5, "disagree": 0}, "on_each_pair's_order": {"agree": 10, "disagree": 0}, "mean_difference": -0.02, "mean_absolute_difference_as_percent_of_the_mean_size": 6.5, "mean_absolute_difference_in_changes_between_members_as_percent_of_their_mean_size": 14.7}}}]}